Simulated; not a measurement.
{"formula": "NbRhSb", "space_group": "F-43m", "property": "surface energy and work function", "of": {"face": "(1 1 0)", "termination": "NbRhSb, with NbRhSb at 2.19 Å beneath it as cut"}, "method": {"name": "r²SCAN on a slab", "program": "dft"}, "notes": ["The cut breaks 14.8 Nb–Sb (3.10 Å), 7.4 Nb–Rh (2.68 Å) and 7.4 Rh–Sb (2.68 Å) bonds per nm², for the two new faces together.", "The slab is bare and stoichiometric. A learned potential (PET-OMat) chose its cut and starting positions, from which r²SCAN relaxed it.", "The values leave out spin–orbit coupling.", "The remaining notes are on the crystal's structure and ground state.", "r²SCAN can give a metal moments that are too large, or that the real one lacks, and can choose the wrong order."], "caution": "Some of these results are doubtful; see the notes after them.", "structure": {"cell": {"a": 6.191}, "sites": [["Nb", "4a", 0, 0, 0], ["Rh", "4c", 0.25, 0.25, 0.25], ["Sb", "4b", 0.5, 0.5, 0.5]], "relaxed_in": "r²SCAN", "starting_structure": "a calculated one from the Materials Project", "slab": {"atoms": 15, "thickness_A": 10.9, "surface_cell": {"a": 4.38, "b": 6.19, "gamma": 90.0}}}, "values": {"surface_energy_J_per_m2": null, "work_function_eV": null}, "ground_state": {"method": "r²SCAN", "program": "dft", "energy_above_hull_meV_per_atom": 160, "magnetic_order": "ferromagnetic"}, "notes_on_the_results": {"notes": ["The slab, or the cell that it's set against, may not have kept the crystal's state of spins and orbitals. So its figures are unreliable, and none is given as a value.", "The remaining notes are on the crystal's structure and ground state.", "Learned potentials relaxed some other structures of this formula and put them higher, and DFT didn't calculate them, so one may still be lower."], "on_the_method": {"known_error": "None applies, since it gives no value."}}, "run_times": {"this_property": ["The learned potential PET-OMat, first guess at the structure, which DFT may not use (3 atoms): 12 s on 4 vCPUs (AMD EPYC).", "The learned potential PET-OMat, screening and relaxations of candidate slabs, 3 runs (at most 96 atoms): from 16 s (1 face) to 72 s (7 faces) on 16 vCPUs, summing to 1.9 min.", "r²SCAN relaxation in a fixed cell, 5 runs (spin-polarised, cell with vacuum): from 19 s (12 atoms, 81 k-points, 5 steps) to 83 s (15 atoms, 54 k-points, 7 steps) on 16 vCPUs (AMD EPYC), summing to 5.2 min.", "r²SCAN single point, 5 runs (spin-polarised): from 27 s (12 atoms, 169 k-points, cell with vacuum) to 65 s (24 atoms, 81 k-points, cell with vacuum) on 16 vCPUs (AMD EPYC), summing to 3.8 min.", "r²SCAN single point, 2 runs (3 atoms, spin-polarised): 78 s (3,211 k-points) and 2.6 min (3,510 k-points) on 4 vCPUs (AMD EPYC).", "Together these used 3.2 vCPU-hours.", "These runs were for 4 cuts of its faces together."]}}